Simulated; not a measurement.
{"formula": "Fe3CoPt12", "space_group": "P4/mmm", "property": "orbital make-up of the electronic states", "method": {"name": "r²SCAN, with Löwdin's projections of the states", "program": "our DFT code", "known_error": "In our tests on 61 crystals, our DFT code and VASP agreed within 0.05 eV on a centre and 1 point on a share nine times in ten, but another choice of orbitals often changes a share by 10 to 60% of itself, and typically moves a centre by 0.1 eV, or by 0.3 for an early metal's d and 0.7 for a metal's p."}, "notes": ["Our DFT code projects the states on free atoms' orbitals, made orthogonal by Löwdin's method, and our own script averages over energy, so counts and shares are approximate.", "A shell's centre is the mean energy of the middle 80% of its filled states, over all its element's atoms, and its marks are the means around their 10% and 90% points. Its count includes its share of the bonds, so a formally empty shell has one too.", "Energies are from the Fermi level, and states are counted down to −12 eV. A shell may have gaps between its marks, so its centre is a mean and needn't be a level. Weight in a distant band can pull a mark far out, and the centre too.", "Densities of states are of both spins, and are converged to about 5%, except beside narrow peaks and in dips. Those at the Fermi level are averaged over about 0.1 eV, so beside a steep edge they take in its tail.", "The rest of the states lies in shells that aren't named, such as most elements' outer s, or in no orbital, as between the atoms. Most metals' empty p shells aren't projected on, so their neighbours' counts and shares take in part of that weight.", "These states are calculated without spin–orbit coupling, which would split Pt 5d.", "The remaining notes are on the crystal's structure and ground state.", "r²SCAN can give a metal moments that are too large, or that the real one lacks, and can choose the wrong order."], "caution": "The crystal's structure or ground state is in some doubt; see the notes after the results.", "values": {"filled_shells": {"Fe 3d": {"electrons_per_atom": 6.4, "centre_eV": -4.17, "lower_mark_eV": -6.2, "upper_mark_eV": -1.4}, "Co 3d": {"electrons_per_atom": 7.5, "centre_eV": -2.88, "lower_mark_eV": -5.2, "upper_mark_eV": -0.6}, "Pt 5d": {"electrons_per_atom": 9.0, "centre_eV": -3.65, "lower_mark_eV": -6.3, "upper_mark_eV": -1.1}}, "states_at_the_fermi_level_per_eV_per_atom": 0.75, "mean_states_per_eV_per_atom_in_ranges_from_the_fermi_level": {"−1.5 to 0 eV": 0.92, "−0.3 to 0 eV": 0.76, "0 to 0.3 eV": 0.67, "0 to 1.5 eV": 0.86}, "shares_at_the_fermi_level_percent": {"Pt 5d": 79, "Fe 3d": 9, "Co 3d": 4, "the rest": 8}, "states_at_the_fermi_level_per_eV_per_atom_of_its_element": {"Fe 3d": 0.37, "Co 3d": 0.46, "Pt 5d": 0.78}}, "structure": {"cell": {"a": 3.875, "c": 15.562}, "sites": [["Fe", "1a", 0, 0, 0], ["Fe", "2g", 0, 0, 0.2525], ["Co", "1b", 0, 0, 0.5], ["Pt", "1c", 0.5, 0.5, 0], ["Pt", "1d", 0.5, 0.5, 0.5], ["Pt", "2h", 0.5, 0.5, 0.25], ["Pt", "4i", 0, 0.5, 0.1252], ["Pt", "4i", 0, 0.5, 0.375]], "relaxed_in": "r²SCAN", "starting_structure": "a calculated one from the Alexandria database"}, "ground_state": {"method": "r²SCAN", "program": "our DFT code", "energy_above_hull_meV_per_atom": 0, "magnetic_order": "antiferromagnetic"}, "notes_on_the_results": {"notes": ["Within 1.5 eV of the Fermi level the density of states, per eV and atom and averaged over about 0.1 eV, is highest (1.85) at +0.80 eV. It stays above half of that from +0.58 to +1.03 eV. Within 1.5 eV of the Fermi level it is lowest (0.39) at the upper end of that range.", "The remaining notes are on the crystal's structure and ground state.", "In its magnetic order, a distortion strains the crystal by up to 0.5% and shifts atoms by up to 0.01 Å, which is averaged out in the structure that is given."]}, "run_times": {"this_property": ["Our DFT code, r²SCAN single point with density of states (32 atoms, 135 k-points, 765-point k-mesh for the density of states, spin-polarised): 5.0 min on 16 vCPUs (Intel Xeon)."]}}